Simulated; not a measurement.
{"material": "amorphous Y₆₈Hf₃₂ oxide", "family": "amorphous high-κ oxides", "design": {"base": "Y", "second": "Hf", "second_percent": 32, "third": null, "third_percent": 0, "fourth": null, "fourth_percent": 0, "nitrogen": 0}, "nominal_atomic_percent": {"Hf": 12.03, "O": 62.41, "Y": 25.56}, "method": "One cell of this glass, which learned potentials quenched from the melt and DFT then relaxed. One cell's values scatter about the glass's. Springs kept the hot anions from pairing. So fast a quench leaves more disorder than a real glass has, and the composition may really crystallise or unmix. VASP then calculated the cells in r²SCAN+rVV10 at one k-point, without spin. A cell counts as relaxed if no force is over 0.15 eV/Å. A learned potential proposes how the ions follow a strain or a field, and directions in which it slides are pinned. That can leave one cell's modulus a fifth too high. The moduli are Voigt's averages, an upper bound. Neighbours are counted within 1.32 times the cation's usual distance to its three nearest anions, and their means are over the cations. The mean bond length averages each kind of bond's median. The formation energy is from the elements' crystals and molecules, whose runs had their own cutoff and k-meshes, with no correction. The electrons' responses are plain r²SCAN's. The spectrum is of independent electrons on a finer mesh, with the empty bands raised by HSE06's shift. Tauc's line is fitted where α is 30,000 to 200,000 per cm, and no gap is given where it ends well below the cells' lowest transitions. The index is at 633 nm, from ε∞ in a finite field, with that spectrum's dispersion.", "check_against_measurements": {"summary": "Against measurements on dense films and bulk glasses of oxides and oxynitrides, this method's mean error, and its root-mean-square error in a change, were: density 1% low and 5% (45 cases); Young's modulus 18% low and 21% (29 cases); index 1% high and 3% (34 cases); dielectric constant κ 3% low and 37% (76 cases); Tauc gap 13% low and 23% (31 cases, and 1 with no value). Over amorphous materials of all sorts, they were 1% high and 2% for 50 bond lengths, and 1% high and 13% for 53 coordination numbers. No formation energy or thermal conductivity was compared.", "properties": {"density": {"bar": "met", "least_change_taken_as_resolved": "12%"}, "Young's modulus": {"bar": "missed, with an error in a change of 21% (23% among films), against a bar of 11% and 64% for predicting no change", "least_change_taken_as_resolved": "26%"}, "refractive index": {"bar": "missed, with an error in a change of 4.1% among films, against a bar of 3.5% and 19% for predicting no change", "least_change_taken_as_resolved": "7%"}, "dielectric constant κ": {"bar": "missed, with an error in a change of 37% (45% among films), against a bar of 15% and 90% for predicting no change", "least_change_taken_as_resolved": "57%"}, "Tauc gap": {"bar": "missed, with an error in a change of 23%, against a bar of 9% and 39% for predicting no change", "least_change_taken_as_resolved": "26%"}, "mean bond length": {"bar": "missed, with an error in a change of 2.7% among films, against a bar of 2% and 22% for predicting no change", "least_change_taken_as_resolved": "4%"}, "mean coordination number": {"bar": "missed, with an error in a change of 13% (15% among films), against a bar of 10% and 69% for predicting no change", "least_change_taken_as_resolved": "17%"}}}, "atoms_in_the_cell": {"Hf": 12, "O": 60, "Y": 24}, "density_g_per_cm3": 6.784, "youngs_modulus_gpa": 120.371, "mean_coordination": 6.306, "mean_bond_length_angstrom": 2.239, "formation_energy_ev_per_atom": -3.83, "static_dielectric_constant": 23.01, "refractive_index": 2.039, "tauc_gap_ev": 5.343, "bulk_modulus_gpa": 118.131, "shear_modulus_gpa": 45.246, "electronic_dielectric_constant": 4.037, "hse06_gap_between_levels_at_gamma_ev": 4.891, "failures": [], "structure_from_the_learned_potential": {"cubic_cell_side_angstrom": 10.871, "positions_angstrom": {"Hf": [[1.959, 2.317, 1.045], [7.516, 3.26, 7.924], [1.841, 8.888, 5.761], [0.978, 7.73, 0.492], [2.225, 10.68, 8.943], [10.801, 4.975, 0.042], [10.378, 2.002, 9.299], [7.611, 10.664, 10.102], [6.144, 5.827, 2.901], [5.785, 6.262, 8.757], [2.655, 6.742, 8.436], [4.542, 5.298, 5.842]], "O": [[1.028, 0.859, 2.196], [6.255, 4.978, 7.218], [5.057, 9.915, 2.593], [9.529, 9.785, 6.438], [4.287, 6.625, 1.967], [0.379, 0.38, 8.187], [6.865, 7.465, 2.062], [9.29, 10.788, 2.39], [4.132, 7.005, 7.043], [10.795, 3.852, 3.958], [6.63, 10.866, 8.449], [1.129, 9.21, 9.994], [6.563, 2.158, 6.571], [0.779, 7.708, 4.481], [0.876, 2.874, 6.63], [9.005, 1.73, 7.778], [3.51, 1.411, 8.296], [6.668, 8.98, 10.622], [10.316, 6.819, 10.111], [1.771, 5.338, 7.43], [10.273, 8.371, 1.587], [9.559, 6.679, 7.373], [6.51, 0.816, 0.558], [6.723, 7.723, 7.724], [3.969, 10.226, 9.976], [4.371, 7.548, 9.645], [5.674, 4.262, 1.502], [9.213, 1.14, 10.635], [2.997, 9.945, 7.214], [6.38, 2.937, 9.548], [3.746, 3.502, 6.358], [9.174, 9.382, 10.049], [2.768, 3.773, 2.263], [5.977, 1.471, 4.125], [8.602, 4.25, 6.392], [7.943, 2.524, 2.372], [5.793, 6.703, 4.768], [4.05, 5.094, 8.989], [1.222, 1.13, 10.351], [7.844, 5.062, 3.628], [9.1, 5.301, 1.115], [6.928, 5.843, 10.277], [2.377, 8.704, 1.641], [0.645, 3.76, 9.323], [1.952, 6.142, 10.354], [3.158, 1.629, 4.329], [2.903, 5.518, 4.728], [9.073, 3.829, 9.396], [0.978, 10.448, 4.878], [1.32, 8.01, 7.538], [0.057, 3.176, 1.022], [5.493, 10.203, 6.132], [3.235, 3.09, 10.504], [0.84, 6.009, 1.748], [7.553, 9.785, 4.356], [8.974, 7.272, 4.448], [9.003, 1.431, 4.831], [5.405, 4.227, 4.283], [3.665, 1.212, 1.464], [3.307, 8.769, 4.421]], "Y": [[10.512, 4.766, 7.451], [2.818, 10.622, 3.019], [1.96, 3.547, 4.749], [7.127, 0.331, 2.654], [7.487, 3.133, 4.628], [5.589, 8.856, 4.416], [3.814, 5.074, 0.407], [10.606, 10.489, 0.684], [10.176, 8.537, 8.237], [5.097, 9.262, 8.111], [8.294, 7.459, 0.338], [2.433, 6.959, 3.218], [9.917, 5.765, 3.234], [2.648, 3.454, 8.3], [4.799, 8.619, 0.822], [10.005, 2.059, 2.831], [7.861, 6.45, 6.089], [4.486, 1.361, 6.109], [9.733, 9.2, 4.092], [4.767, 1.463, 10.226], [7.61, 0.109, 6.276], [7.591, 3.701, 0.423], [10.683, 0.996, 6.195], [4.666, 2.685, 2.859]]}}, "structure_relaxed_by_dft": {"cubic_cell_side_angstrom": 10.862, "positions_angstrom": {"Hf": [[1.961, 2.326, 1.054], [7.51, 3.261, 7.92], [1.834, 8.869, 5.743], [0.976, 7.722, 0.486], [2.214, 10.668, 8.924], [10.785, 4.973, 0.03], [10.371, 2.005, 9.303], [7.603, 10.668, 10.103], [6.139, 5.809, 2.906], [5.781, 6.259, 8.745], [2.659, 6.736, 8.426], [4.547, 5.298, 5.842]], "O": [[1.022, 0.866, 2.191], [6.253, 4.971, 7.213], [5.048, 9.913, 2.593], [9.523, 9.779, 6.435], [4.29, 6.61, 1.974], [0.358, 0.368, 8.192], [6.861, 7.456, 2.067], [9.279, 10.779, 2.381], [4.148, 7.003, 7.042], [10.791, 3.862, 3.954], [6.61, 0.016, 8.454], [1.118, 9.211, 9.991], [6.555, 2.155, 6.576], [0.776, 7.679, 4.473], [0.891, 2.856, 6.635], [8.998, 1.731, 7.777], [3.504, 1.406, 8.294], [6.656, 8.99, 10.621], [10.309, 6.817, 10.095], [1.775, 5.341, 7.401], [10.259, 8.353, 1.589], [9.568, 6.673, 7.356], [6.506, 0.835, 0.566], [6.732, 7.721, 7.726], [3.945, 10.205, 9.966], [4.369, 7.538, 9.635], [5.673, 4.245, 1.506], [9.199, 1.15, 10.639], [2.989, 9.971, 7.171], [6.366, 2.936, 9.543], [3.753, 3.495, 6.346], [9.165, 9.381, 10.048], [2.768, 3.772, 2.272], [5.973, 1.463, 4.14], [8.592, 4.246, 6.392], [7.932, 2.528, 2.388], [5.791, 6.691, 4.77], [4.048, 5.09, 8.965], [1.229, 1.14, 10.332], [7.846, 5.061, 3.643], [9.083, 5.3, 1.107], [6.896, 5.837, 10.288], [2.373, 8.696, 1.635], [0.644, 3.772, 9.305], [1.966, 6.148, 10.341], [3.154, 1.626, 4.32], [2.914, 5.516, 4.722], [9.061, 3.824, 9.391], [0.968, 10.425, 4.861], [1.334, 8.027, 7.552], [0.048, 3.165, 0.992], [5.495, 10.183, 6.126], [3.225, 3.097, 10.495], [0.836, 5.996, 1.727], [7.551, 9.778, 4.353], [8.964, 7.276, 4.444], [9.003, 1.427, 4.828], [5.402, 4.224, 4.273], [3.656, 1.212, 1.458], [3.305, 8.742, 4.411]], "Y": [[10.508, 4.755, 7.432], [2.814, 10.607, 3.013], [1.971, 3.546, 4.753], [7.117, 0.326, 2.66], [7.485, 3.135, 4.635], [5.588, 8.841, 4.41], [3.844, 5.066, 0.398], [10.601, 10.482, 0.684], [10.163, 8.534, 8.239], [5.099, 9.258, 8.109], [8.281, 7.449, 0.336], [2.428, 6.934, 3.206], [9.908, 5.782, 3.218], [2.644, 3.447, 8.287], [4.784, 8.607, 0.824], [9.994, 2.067, 2.825], [7.861, 6.443, 6.076], [4.472, 1.342, 6.114], [9.723, 9.204, 4.086], [4.756, 1.454, 10.22], [7.603, 0.112, 6.27], [7.584, 3.679, 0.426], [10.68, 0.986, 6.196], [4.669, 2.67, 2.862]]}}, "run_times": ["melt and quench on the learned potential PET-MAD-S 1.6 (with VASP's single points, to correct its pressure), 6 runs (96 to 101 atoms): 7,903 to 11,264 s each on 4 vCPUs (AMD EPYC).", "r²SCAN+rVV10 relaxation in VASP, 6 runs (96 to 101 atoms): 397 to 962 s each on 16 vCPUs (AMD EPYC).", "r²SCAN response to a field in VASP, 4 runs (96 to 101 atoms): 1,658 to 2,111 s each on 16 vCPUs (AMD EPYC).", "r²SCAN+rVV10 force constants in VASP, 4 runs (96 to 101 atoms): 628 to 853 s each on 16 vCPUs (AMD EPYC, Intel Xeon).", "r²SCAN+rVV10 elastic constants in VASP, 6 runs (96 to 101 atoms): 725 to 2,015 s each on 16 vCPUs (AMD EPYC, Intel Xeon).", "HSE06 levels in VASP, 4 runs (96 to 101 atoms): 309 to 547 s each on 16 vCPUs (AMD EPYC).", "r²SCAN optical spectrum in VASP, 4 runs (96 to 101 atoms): 574 to 829 s each on 16 vCPUs (AMD EPYC, Intel Xeon)."]}